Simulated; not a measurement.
{"formula": "CaMn2As2", "space_group": "P-3m1", "property": "band gap and magnetic moments under pressure", "method": {"name": "r²SCAN, from cells of slightly less and more volume with the shape and atoms relaxed, at 0 K", "program": "dft", "known_error": "In our tests of r²SCAN on nine mostly stiff crystals without moments, the gap's dE/d ln V was on average 1.0 eV from the measured one and its dE/dP 7 meV per GPa, though a soft crystal's error per GPa can be many times that, and those tests say nothing of a magnet's slopes."}, "notes": ["The remaining notes are on the crystal's structure and ground state.", "A non-collinear magnetic order, of which none was calculated, may be lower.", "r²SCAN can choose the wrong magnetic order, or give one to a crystal that really has none."], "caution": "The crystal's structure or ground state is in some doubt; see the notes after the results.", "values": {"gap_slope_with_pressure_meV_per_GPa": -44.4, "gap_slope_with_log_volume_eV": 2.6, "least_direct_gap_slope_with_log_volume_eV": 2.32, "log_moment_slope_with_log_volume": 0.29, "hydrostatic_bulk_modulus_GPa": 58.5}, "structure": {"cell": {"a": 4.225, "c": 6.968}, "sites": [["Ca", "1a", 0, 0, 0], ["Mn", "2d", "1/3", "2/3", 0.3797], ["As", "2d", "1/3", "2/3", 0.7414]], "relaxed_in": "r²SCAN", "starting_structure": "a calculated one from the Materials Project"}, "ground_state": {"method": "r²SCAN", "program": "dft", "energy_above_hull_meV_per_atom": 0, "band_gap_eV": 0.39, "magnetic_order": "antiferromagnetic"}, "notes_on_the_results": {"notes": ["With 1% less and more volume (steps of 0.01 in ln V), and the shape and atoms relaxed, in the same magnetic order, the pressure changes by +0.59 and −0.58 GPa, which is a bulk modulus of 58.5 GPa. Each 1% of volume changes a by 0.32% and c by 0.37%.", "The r²SCAN gap changes by −26 meV when squeezed and by +26 meV when stretched, so dE/d ln V is 2.60 eV and dE/dP is −44.4 meV per GPa.", "The least direct gap changes by −23 meV when squeezed and by +23 meV when stretched, so its dE/d ln V is 2.32 eV and its dE/dP is −39.7 meV per GPa.", "The integral of the spin density's size, which is 1.83 μB per atom, changes by −0.29% when squeezed and by +0.28% when stretched, so d ln m/d ln V is 0.29.", "The remaining notes are on the crystal's structure and ground state.", "Learned potentials relaxed some other structures of this formula and put them higher, and DFT didn't calculate them, so one may still be lower.", "In rougher runs, whose k-points may differ, another magnetic order has nearly the lowest one's energy, and a gap in r²SCAN that is about 0.6 eV wider.", "Without a U, the gap in r²SCAN of a compound with moments on an open d shell can be several times too narrow."]}, "run_times": {"this_property": ["r²SCAN relaxation in a fixed cell, 5 runs (5 atoms, 450 k-points, spin-polarised): from 7 s (1 step) to 19 s (4 steps) on 16 vCPUs (AMD EPYC), summing to 62 s.", "r²SCAN single point with band energies, 3 runs (5 atoms, 450 k-points, bands at 48 k-points, spin-polarised): 22 to 24 s each on 4 vCPUs (AMD EPYC), summing to 70 s.", "Together these used 21 vCPU-minutes."]}}